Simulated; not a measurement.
{"formula": "Ag2HgGeTe2S2", "space_group": "C2", "property": "surface energy and band edges", "of": {"face": "(0 0 1)", "terminations": ["half a plane of Hg, with Te at 0.84 Å beneath it as cut", "half a plane of Hg, with Te at 0.85 Å beneath it as cut"]}, "method": {"name": "r²SCAN+rVV10 on a slab, with HSE06 for the band edges that are marked so", "program": "dft", "known_error": "In our tests on ten faces, ionisation energies were on average 0.4 eV off in HSE06 and 0.8 in r²SCAN, and up to 1.1 and 1.7 too low (MgO), and seven faces' affinities 0.3 and 0.4 eV off on average, and up to 0.9 and 1.2; the surface energy is untested."}, "notes": ["The cut leaves half of one plane on each side, and a face that ends in a whole plane can have very different values.", "The cut breaks 5.1 Ag–Te (2.79 Å), 2.5 Hg–S (2.69 Å) and 2.5 Hg–Te (2.78 Å) bonds per nm², for the two new faces together.", "The slab's two sides differ, so its energy and stress are their means, and any pair of numbers is in the order of the terminations.", "The slab is bare and stoichiometric. A learned potential (PET-OMat) chose its cut and starting positions, from which r²SCAN+rVV10 relaxed it, with its middle held. A reconstruction may have been missed.", "The remaining notes are on the crystal's structure and ground state.", "r²SCAN+rVV10 puts Cu's and Ag's filled d levels too high, so such a compound's gap is typically 0.6 to 1.1 eV too narrow, and can close.", "With spin–orbit coupling a gap in r²SCAN+rVV10 is usually too narrow, so it needn't be nearer the real one than the gap without."], "caution": "Some of these results are doubtful; see the notes after them.", "structure": {"cell": {"a": 13.286, "b": 5.929, "c": 5.912, "beta": 114.69}, "sites": [["Ag", "4c", 0.245, 0, 0.3191], ["Hg", "2a", 0, 0.4226, 0], ["Ge", "2b", 0, 0.9197, 0.5], ["Te", "4c", 0.139, 0.1829, 0.8427], ["S", "4c", 0.1063, 0.7268, 0.3582]], "relaxed_in": "r²SCAN+rVV10", "starting_structure": "a calculated one from the Open Quantum Materials Database", "slab": {"atoms": 64, "thickness_A": 21.5, "surface_cell": {"a": 7.27, "b": 11.1, "gamma": 77.3}}}, "values": {"mean_surface_energy_J_per_m2": 0.39, "ionisation_energy_eV": [5.17, 5.14], "electron_affinity_eV": [4.76, 4.73], "ionisation_energy_hse06_eV": [5.45, 5.43], "electron_affinity_hse06_eV": [4.59, 4.57], "mean_tensile_surface_stress_averaged_over_directions_N_per_m": 0.3, "outer_atoms_move_out_from_slab_middle_A": [{"Hg": -1.11}, {"Hg": -1.13}]}, "ground_state": {"method": "r²SCAN+rVV10", "program": "dft", "energy_above_hull_meV_per_atom": 47, "magnetic_order": "none"}, "notes_on_the_results": {"notes": ["Relaxing moves Hg atoms by up to 1.3 Å, so the values are of a face that has rearranged, and may no longer end as it was cut.", "The values leave out spin–orbit coupling, which takes the crystal's gap from 0.41 to 0.30 eV, and can move both band edges.", "Another cut of this face, which the learned potential puts about as low or lower, wasn't calculated to the end or failed a check."]}, "run_times": {"this_property": ["The learned potential PET-OMat, first guess at the structure, which DFT may not use (8 atoms): 10 s on 4 vCPUs (AMD EPYC).", "The learned potential PET-OMat, screening and relaxations of candidate slabs, 3 runs (at most 128 atoms): from 72 s (1 face) to 7.3 min (14 faces) on 16 vCPUs, summing to 10 min.", "r²SCAN+rVV10 relaxation in a fixed cell, 6 runs (cell with vacuum): from 35 s (24 atoms, 16 k-points, 7 steps) to 2.8 min (64 atoms, 8 k-points, 10 steps) on 16 vCPUs (AMD EPYC), summing to 9.7 min.", "r²SCAN+rVV10 single point, 20 runs: from 18 s (24 atoms, 25 k-points, cell with vacuum) to 4.8 min (64 atoms, 50 k-points, cell with vacuum) on 16 vCPUs (AMD EPYC), summing to 29 min.", "r²SCAN+rVV10 single point, 2 runs: 24 s (8 atoms, 150 k-points) and 29 s (24 atoms, 9 k-points, cell with vacuum) on 4 vCPUs (AMD EPYC).", "r²SCAN+rVV10 single point with band energies, 2 runs (cell with vacuum): 57 s (32 atoms, 25 k-points, bands at 28 k-points) and 3.0 min (64 atoms, 12 k-points, bands at 17 k-points) on 16 vCPUs (AMD EPYC).", "r²SCAN+rVV10 single point with band energies, 2 runs (8 atoms, bands at 1 k-point): 13 s (75 k-points) and 16 s (5×5×5 k-mesh) on 4 vCPUs (AMD EPYC).", "HSE06 single point with band energies (8 atoms, 75 k-points, bands at 3 k-points): 46 s on 16 vCPUs (Intel Xeon).", "HSE06 single point (8 atoms, 75 k-points): 53 s on 16 vCPUs (AMD EPYC).", "HSE06 single point, 2 runs (cell with vacuum): 61 s (24 atoms, 9 k-points) and 5.0 min (48 atoms, 6 k-points) on 16 vCPUs (AMD EPYC).", "Together these used 16 vCPU-hours.", "These runs were for 5 cuts of its faces together."]}}